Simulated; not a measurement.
{"formula": "NbICl3", "space_group": "Immm", "property": "band gap", "method": {"name": "HSE06, without phonons or spin–orbit coupling, but for the values that name the coupling", "program": "dft", "known_error": "We have no test on such crystals, and in our tests on other compounds of early transition metals HSE06 was usually wider than the measured gap, mostly an edge of absorption, by 0.4 to 1.0 eV."}, "notes": ["HSE06's band edges were sought on its k-mesh, at points where the ground state's bands lie at or near their edges, and where its own levels pointed to a narrower gap. So a place that symmetry doesn't fix is usually taken from those bands, and is only rough.", "The change that spin–orbit coupling makes to the gap is from HSE06 made self-consistent with it.", "Coordinates of k are in the reciprocal axes of the conventional cell."], "values": {"band_gap_eV": 1.99, "gap_type": "indirect", "valence_top_at": "near k = (0, 0.67, 0)", "conduction_bottom_at": "Γ", "least_direct_gap_eV": 2.02, "least_direct_gap_at": "near k = (0, 0.19, 0)", "band_gap_with_spin_orbit_eV": 1.98, "least_direct_gap_with_spin_orbit_eV": 2.01}, "structure": {"cell": {"a": 7.073, "b": 8.111, "c": 9.868}, "sites": [["Nb", "4e", 0.2242, 0, 0], ["I", "4i", 0, 0, 0.2279], ["Cl", "4j", 0.5, 0, 0.1666], ["Cl", "8n", 0.2418, 0.2854, 0]], "relaxed_in": "r²SCAN+rVV10", "starting_structure": "a calculated one from the Open Quantum Materials Database"}, "ground_state": {"method": "r²SCAN+rVV10", "program": "dft", "energy_above_hull_meV_per_atom": 14, "band_gap_eV": 1.22, "band_gap_with_spin_orbit_eV": 1.22, "magnetic_order": "none"}, "notes_on_the_results": {"notes": ["The remaining notes are on the crystal's structure and ground state.", "The crystal's relaxation began in space group C2/m with 10 atoms in the primitive cell, and ended within 0.03 Å of the higher symmetry of space group Immm."]}, "run_times": {"this_property": ["HSE06 single point with band energies, 2 runs (10 atoms): 8 s (16 k-points, bands at 2 k-points) and 22 s (60 k-points, bands at 7 k-points) on 16 vCPUs (AMD EPYC).", "HSE06+SOC single point with band energies (10 atoms, 16 k-points, bands at 2 k-points): 59 s on 16 vCPUs (AMD EPYC).", "Together these used 24 vCPU-minutes."]}}